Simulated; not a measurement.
{"formula": "TlCrS2", "space_group": "P2_1/m", "property": "refractive index and optical absorption", "method": {"name": "r²SCAN by independent particles, moved to HSE06's gap, without excitons, local fields, phonons or spin–orbit coupling", "program": "dft", "known_error": "We have no test on magnets, and in our tests on 54 other crystals with direct gaps over 1.2 eV, it missed the refractive index measured below the gap by 3% on average."}, "notes": ["In a magnet one shift for all transitions is crude, and those within an ion's own shell, which colour many such crystals, are missing. Local fields would lower the index and the absorption most for light polarised perpendicular to its layers. In our tests on four layered semiconductors, that index less the one within the layers was 0.2 to 0.6 too high, so a large birefringence may be half the real one, and a small one many times too small or of the wrong sign. If p, d or f levels of Tl form a band edge, spin–orbit coupling mixes them, which can brighten a weak or forbidden transition, though not one that parity forbids, and can shrink the spread between polarisations.", "HSE06 can open a false gap in a magnetic chalcogenide, pnictide or intermetallic compound of V, Cr, Fe, Co or Ni that is really a metal, or make a real gap far too wide: in one of our tests three times the measured one.", "The onsets share the error of HSE06's gap. In our tests on 44 magnetic insulators of 3d metals, HSE06 missed the measured gap, mostly an edge of absorption, by 0.7 eV on average, and was usually too wide.", "The remaining notes are on the crystal's structure and ground state.", "r²SCAN can choose the wrong magnetic order, or give one to a crystal that really has none."], "caution": "Some of these results are doubtful; see the notes after them.", "values": {"refractive_index_at_long_wavelengths": 3.15, "electronic_permittivity": 9.91, "refractive_index_at_589_nm": 3.96, "refractive_index_at_589_nm_by_polarisation": {"at 6° from a": 3.83, "nearly perpendicular to the ab plane": 4.02, "along b": 4.04}, "birefringence_at_long_wavelengths": 0.156, "birefringence_at_589_nm": 0.202, "abbe_number": null, "onset_of_direct_absorption_at_1_per_μm_eV": 1.53, "onset_above_band_gap_eV": 0.43, "onset_of_direct_absorption_at_10_per_μm_eV": 2.14, "direct_absorption_at_589_nm_per_μm": 8.1, "efficiency_of_an_ideal_solar_cell_0.5_μm_thick_by_direct_absorption_percent": 21.8}, "structure": {"cell": {"a": 6.061, "b": 3.582, "c": 7.929, "beta": 90.94}, "sites": [["Tl", "2e", 0.2439, 0.25, 0.4306], ["Cr", "2e", 0.2622, 0.25, 0.9915], ["S", "2e", 0.5869, 0.25, 0.1733], ["S", "2e", 0.9089, 0.25, 0.8447]], "relaxed_in": "r²SCAN", "starting_structure": "a guess, made by putting other elements into another crystal's structure, and relaxing or resizing it with learned potentials"}, "ground_state": {"method": "r²SCAN", "program": "dft", "energy_above_hull_meV_per_atom": 8, "magnetic_order": "antiferromagnetic"}, "notes_on_the_results": {"notes": ["Every transition is moved up by 0.29 eV, which makes the least direct gap 1.22 eV, as in HSE06. The band gap in HSE06 is 1.10 eV, and without phonons nothing is absorbed between the two.", "The transition across r²SCAN's least direct gap is forbidden or nearly so: its Kane energy 2|p|²/m is under 0.01 eV. The first transition at that point whose mean Kane energy is 1 eV or more lies 1.70 eV higher.", "Direct absorption that is under 1 per μm, but can still matter in a thick piece, begins at the least direct gap of 1.22 eV.", "Some polarisation reaches 1 per μm at 1.36 eV, and at 1.80 eV all of them do, a spread of 0.44 eV. The first polarisation lies at 39° from a and the last along b, 90° apart.", "Up to 8 eV, the mean ε₂, smoothed by 0.1 eV, has a peak of 14 at 3.5 eV.", "Light of 589 nm lies above the direct gap, so the index there is the real part of a complex one, which we haven't tested and which can change fast with the wavelength. The mean index rises by 0.1519 from 656 to 486 nm, for an Abbe number of 19.6, which doesn't count, since the crystal absorbs at or near those wavelengths.", "Sunlight (AM1.5G) offers 44.3 mA/cm² above the band gap of 1.10 eV, of which a film 500 nm thick on a mirror, with no reflection at its front, absorbs 29.9 by direct transitions. With only the radiative loss of a perfect absorber with that gap, a film's efficiency would be 21.8%.", "The remaining notes are on the crystal's structure and ground state.", "The crystal's relaxation began in space group P-3m1 with 4 atoms in the primitive cell, and didn't keep that symmetry.", "Against the structure on which the magnetic orders were first compared, the lowest one's relaxation strains the crystal by up to 1.6% and shifts atoms by up to 0.55 Å.", "Without a U, the gap in r²SCAN of a compound with moments on an open d shell can be several times too narrow."]}, "run_times": {"this_property": ["HSE06 single point with band energies (16 atoms, 30 k-points, bands at 8 k-points, spin-polarised): 80 s on 16 vCPUs (Intel Xeon).", "PBEsol+U single point (16 atoms, 8 k-points, spin-polarised): 12 s on 4 vCPUs (Intel Xeon).", "HSE06 single point (16 atoms, 30 k-points, spin-polarised): 56 s on 16 vCPUs (Intel Xeon).", "r²SCAN single point with independent-particle optics (16 atoms, 1,000 k-points, 164 bands, k·p interpolation between the k-points, spin-polarised): 8.0 min on 16 vCPUs (Intel Xeon).", "r²SCAN single point with independent-particle optics (16 atoms, 1,000 k-points, 1 k-point for the optics, 44 empty bands, spin-polarised): 6.5 min on 16 vCPUs (Intel Xeon).", "Together these used 4.5 vCPU-hours."]}}